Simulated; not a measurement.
{"formula": "GaTe", "space_group": "P6_3/mmc", "property": "point defect", "of": {"defect": "Sb on Te's site"}, "method": {"name": "r²SCAN+rVV10 supercell at one k-point, searched from several starting structures in PBEsol, corrected for its size, and set against HSE06's band edges", "program": "VASP 6.6.1, with our DFT code for the band edges and the permittivity, and pydefect 0.10.1 for the correction", "known_error": "Twenty-four acceptors' levels were 0.26 eV from measured ones on average, and mostly too deep; formation energies were 0.5 eV off for Schottky and Frenkel pairs, nearly all in halides, and a like calculation of neutral oxygen vacancies was 0.8 eV off."}, "notes": ["Charges from +1 to −1 were calculated, in a supercell of 56 atoms whose images lie 10.8 Å apart. There, at one mean-value k-point, away from Γ, VASP relaxed six defect structures with PBEsol, and then, with r²SCAN+rVV10, the best at each charge that the defect held. A relaxation stops, often at its first step in the second functional, once it is predicted to gain under 4 meV more in the first or 8 meV in the second, and that gain is counted. One that runs out of steps may have up to 50 meV left. The size correction (after Kumagai and Oba) uses a static permittivity of 7.1 to 11.5 by axis.", "Only the nearest neighbours are listed, so longer bonds may be left out.", "The remaining notes are on the crystal's structure and ground state.", "Without spin–orbit coupling, a narrow gap in r²SCAN+rVV10 of a compound of Sb, Te, Hg or Tl can be too wide as well as too narrow."], "caution": "Some of these results are doubtful; see the notes after them.", "structure": {"cell": {"a": 4.068, "c": 16.986}, "sites": [["Ga", "4f", "1/3", "2/3", 0.1786], ["Te", "4f", "1/3", "2/3", 0.6044]], "relaxed_in": "r²SCAN+rVV10", "starting_structure": "a calculated one from the Materials Project"}, "values": {"host_band_gap_eV": 0.89, "stable_charges": [0, -1], "transition_levels": [{"charges": "0/-1", "above_valence_band_eV": 0.04, "below_conduction_band_eV": 0.86, "kind": "shallow acceptor"}], "formation_energy_with_fermi_level_at_valence_band_top_eV": {"0": 0.75, "-1": 0.79}, "formation_energy_with_fermi_level_in_mid_gap_eV": 0.34, "growth_for_these_energies": {"favours_the_defect": "most", "chemical_potentials_from_elements_at_0_K_eV": {"Sb": -0.41, "Te": -0.82}, "in_equilibrium_with": ["solid GaSb from the Materials Project"]}}, "ground_state": {"method": "r²SCAN+rVV10", "program": "our DFT code", "energy_above_hull_meV_per_atom": 0, "magnetic_order": "none"}, "notes_on_the_results": {"notes": ["Aligned by the mean electrostatic potential, HSE06's valence-band top lies 0.16 eV below r²SCAN+rVV10's, and its conduction-band bottom 0.25 eV above r²SCAN+rVV10's, whose gap is 0.48 eV with the supercell's settings. These values leave out spin–orbit coupling, which narrows the ground state's gap by 0.09 eV. Unless it is said below, a deep level stays put while those edges move, so its depth changes by that edge's shift.", "The level (0/−1) is shallow: no deeper state of its hole was found by a search that began in PBEsol, and a hydrogen-like model with a calculated band mass of 0.27 free-electron masses binds it by roughly 0.038 eV.", "At a charge of −1, it has 3 Ga at 2.62 Å, where Te had 3 Ga at 2.66 Å.", "With the Fermi level at the valence-band top, the formation energy is 1.59 eV at a charge of +1. By these runs that charge is never stable, and in a larger cell the defect may not keep it.", "With the Fermi level less than 0.10 eV below the conduction-band bottom its energy is below zero, so it would form until it had pushed the Fermi level back."]}, "run_times": {"this_property": ["Our DFT code, r²SCAN single point, 2 runs (8 atoms): 8 s (72 k-points) and 10 s (243 k-points) on 4 vCPUs (AMD EPYC).", "Our DFT code, r²SCAN single point with band energies, 4 runs (8 atoms): from 7 s (98 k-points, bands at 4 k-points) to 18 s (128 k-points, bands at 79 k-points) on 4 vCPUs (AMD EPYC), summing to 44 s.", "Our DFT code, HSE06 single point with band energies (8 atoms, 98 k-points, bands at 1 k-point): 41 s on 16 vCPUs (AMD EPYC).", "Our DFT code, r²SCAN DFPT Γ-point phonons, permittivity and Born charges with their ground state (8 atoms, 128 k-points, 432-point k-mesh for the density and further k-points of its own for the field's response): 47 s on 16 vCPUs (AMD EPYC).", "pydefect, finite-size charge corrections, 6 runs: 2 s each on 4 vCPUs (Intel Xeon), summing to 12 s.", "Its runs, timed or not, include those on the perfect crystal, and any on an element, but not those behind its hull of competing phases."]}}